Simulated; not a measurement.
{"formula": "AgAuF6", "space_group": "P312", "property": "band gap under pressure", "method": {"name": "r²SCAN, from cells of slightly less and more volume with the shape and atoms relaxed, at 0 K", "program": "dft", "known_error": "In our tests of r²SCAN on nine mostly stiff crystals without moments, the gap's dE/d ln V was on average 1.0 eV from the measured one and its dE/dP 7 meV per GPa, though a soft crystal's error per GPa can be many times that."}, "notes": ["The slopes leave out spin–orbit coupling, which can change them.", "The remaining notes are on the crystal's structure and ground state.", "r²SCAN puts Cu's and Ag's filled d levels too high, so such a compound's gap is typically 1 to 2 eV too narrow, and can close."], "structure": {"cell": {"a": 5.133, "c": 5.146}, "sites": [["Ag", "1a", 0, 0, 0], ["Au", "1d", "1/3", "2/3", 0.5], ["F", "6l", 0.0303, 0.3598, 0.2741]], "relaxed_in": "r²SCAN", "starting_structure": "a calculated one from the Alexandria database"}, "values": {"gap_slope_with_pressure_meV_per_GPa": -47.5, "gap_slope_with_log_volume_eV": 1.66, "least_direct_gap_slope_with_log_volume_eV": 1.69, "hydrostatic_bulk_modulus_GPa": 34.9}, "ground_state": {"method": "r²SCAN", "program": "dft", "energy_above_hull_meV_per_atom": 0, "band_gap_eV": 0.79, "band_gap_with_spin_orbit_eV": 0.76, "magnetic_order": "none"}, "notes_on_the_results": {"notes": ["With 2% less and more volume (steps of 0.02 in ln V), and the shape and atoms relaxed, the pressure changes by +0.74 and −0.66 GPa, which is a bulk modulus of 34.9 GPa. Each 1% of volume changes a by 0.56% and c by −0.12%.", "The r²SCAN gap changes by −33 meV when squeezed and by +34 meV when stretched, so dE/d ln V is 1.66 eV and dE/dP is −47.5 meV per GPa.", "The least direct gap changes by −33 meV when squeezed and by +35 meV when stretched, so its dE/d ln V is 1.69 eV and its dE/dP is −48.5 meV per GPa."]}, "run_times": {"this_property": ["r²SCAN relaxation in a fixed cell, 5 runs (8 atoms, 448 k-points): from 9 s (2 steps) to 15 s (4 steps) on 16 vCPUs (Intel Xeon), summing to 60 s.", "r²SCAN single point with band energies, 3 runs (8 atoms, 6×6×6 k-mesh, bands at 39 k-points): 15 to 16 s each on 4 vCPUs (Intel Xeon), summing to 46 s.", "Together these used 19 vCPU-minutes."]}}